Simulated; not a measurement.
{"formula": "Sr8Ag2Zn", "space_group": "Cm", "property": "orbital make-up of the electronic states", "method": {"name": "r²SCAN, with Löwdin's projections of the states", "program": "our DFT code", "known_error": "In our tests on 61 crystals, our DFT code and VASP agreed within 0.05 eV on a centre and 1 point on a share nine times in ten, but another choice of orbitals often changes a share by 10 to 60% of itself, and typically moves a centre by 0.1 eV, or by 0.3 for an early metal's d and 0.7 for a metal's p."}, "notes": ["Our DFT code projects the states on free atoms' orbitals, made orthogonal by Löwdin's method, and our own script averages over energy, so counts and shares are approximate.", "A shell's centre is the mean energy of the middle 80% of its filled states, over all its element's atoms, and its marks are the means around their 10% and 90% points. Its count includes its share of the bonds, so a formally empty shell has one too.", "In our tests against measurement (in arXiv:1505.05245 and arXiv:2007.11150), r²SCAN put the d states of Zn and Cd 1.6 to 3.2 eV too high.", "Energies are from the Fermi level, and states are counted down to −12 eV, or −17 for Zn 3d. A shell may have gaps between its marks, so its centre is a mean and needn't be a level. Weight in a distant band can pull a mark far out, and the centre too.", "Densities of states are of both spins, and are converged to about 5%, except beside narrow peaks and in dips. Those at the Fermi level are averaged over about 0.1 eV, so beside a steep edge they take in its tail.", "The rest of the states lies in shells that aren't named, such as most elements' outer s, or in no orbital, as between the atoms. Most metals' empty p shells aren't projected on, so their neighbours' counts and shares take in part of that weight.", "The empty d shell of Sr is projected on for the shares, and not for the counts.", "The d shell of Sr is wide enough to take in part of the neighbours' states, so its weight at the Fermi level can be too high.", "The remaining notes are on the crystal's structure and ground state.", "r²SCAN can give a metal moments that are too large, or that the real one lacks, and can choose the wrong order."], "structure": {"cell": {"a": 9.726, "b": 14.314, "c": 7.157, "beta": 108.18}, "sites": [["Sr", "2a", 0, 0, 0], ["Sr", "2a", 0.2776, 0, 0.6166], ["Sr", "4b", 0.1352, 0.2926, 0.7999], ["Sr", "4b", 0.3487, 0.3692, 0.4036], ["Sr", "4b", 0.4304, 0.1345, 0.1889], ["Ag", "4b", 0.1458, 0.1857, 0.3179], ["Zn", "2a", 0.6473, 0, 0.0278]], "relaxed_in": "r²SCAN", "starting_structure": "a calculated one from the Alexandria database"}, "values": {"filled_shells": {"Ag 4d": {"electrons_per_atom": 9.9, "centre_eV": -4.91, "lower_mark_eV": -5.0, "upper_mark_eV": -4.8}, "Zn 3d": {"electrons_per_atom": 10.0, "centre_eV": -7.19, "lower_mark_eV": -7.2, "upper_mark_eV": -7.1}}, "states_at_the_fermi_level_per_eV_per_atom": 0.7, "mean_states_per_eV_per_atom_in_ranges_from_the_fermi_level": {"−1.5 to 0 eV": 0.64, "−0.3 to 0 eV": 0.83, "0 to 0.3 eV": 0.71, "0 to 1.5 eV": 1.14}, "shares_at_the_fermi_level_percent": {"Sr 4d": 70, "Ag 4d": 1, "the rest": 30}, "states_at_the_fermi_level_per_eV_per_atom_of_its_element": {"Sr 4d": 0.67, "Ag 4d": 0.024, "Zn 3d": 0.004}}, "ground_state": {"method": "r²SCAN", "program": "our DFT code", "energy_above_hull_meV_per_atom": 74, "magnetic_order": "ferromagnetic"}, "notes_on_the_results": {"notes": ["Within 1.5 eV of the Fermi level the density of states, per eV and atom and averaged over about 0.1 eV, is highest (1.46) at +1.10 eV. Within 1.5 eV of the Fermi level it is lowest (0.42) at −1.05 eV."]}, "run_times": {"this_property": ["Our DFT code, r²SCAN single point with density of states, 2 runs (11 atoms, 150 k-points, 810-point k-mesh for the density of states, spin-polarised): 13 to 15 min each on 16 vCPUs.", "Of these, the runs added for the analysis of the shells (methods run: r²SCAN) used 3.6 vCPU-hours.", "Of these, the runs added for the analysis of the Fermi level (methods run: r²SCAN) used 3.9 vCPU-hours.", "A calculation may also rest on runs that weren't added for it."]}}